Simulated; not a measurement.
{"formula": "TlAsSe2", "space_group": "P2_1/c", "property": "relaxed structure and ground state", "method": {"name": "r²SCAN+D3", "program": "dft", "in_general": "The crystal is relaxed with density functional theory in a plane-wave PAW code, using r²SCAN+D3, with spin. That is r²SCAN, a meta-GGA functional, with the D3(BJ) correction for dispersion forces. DFT starts from a learned potential's guess (PET-MAD or PET-OMat) where that lies near the starting structure, and from the starting structure too where the guess goes far. A few collinear magnetic orders are tried wherever a moment survives, and the relaxation keeps the starting symmetry unless such an order lowers it. All this is at 0 K, for perfectly ordered crystals, without zero-point energy, spin–orbit coupling or a Hubbard U. D3 adds an attraction between pairs of atoms, whose strength goes by their elements and their numbers of neighbours. It is used with Becke–Johnson damping and without its three-body term. D4 has one, but its pair terms differ too, since they depend on charges and have other fitted numbers. In the binding between layers, chains or molecules, that difference outweighed the triples in about half of 38 crystals that we compared. For some elements the pairs' strength can change abruptly with the number of neighbours, which put steps of up to 75 meV per atom in the energies of their measured crystals as we scaled the cells. Such steps turned up with Cr, Mn, Fe, Co, Ni, Ge, Mo, Tc, Ru, Pd, In, Sn, W, Re, Tl and Pb, though seldom with some of them.", "caveats": ["Spin–orbit coupling, which is left out, may narrow this gap. In our tests on 202 insulators with thallium, pooled over methods from PBE and r²SCAN to hybrids and G₀W₀, it took 0.15 eV off the gap in the median, and up to 1.0."]}, "notes": ["The dispersion term of r²SCAN+D3 can change abruptly with an atom's number of neighbours. As we scaled measured crystals' cells, this put steps of up to 6 meV per atom in the energies of some with Tl. We didn't check this crystal or its elements' references for such a step. One could make its cell and energy wrong."], "structure": {"cell": {"a": 6.271, "b": 23.76, "c": 12.475, "beta": 107.75}, "sites": [["Tl", "4e", 0.0543, 0.1788, 0.2772], ["Tl", "4e", 0.1376, 0.5659, 0.6052], ["Tl", "4e", 0.1527, 0.0784, 0.6187], ["Tl", "4e", 0.3243, 0.1714, 0.9965], ["As", "4e", 0.22, 0.7092, 0.0055], ["As", "4e", 0.3671, 0.6874, 0.7473], ["As", "4e", 0.4047, 0.553, 0.3547], ["As", "4e", 0.4224, 0.0553, 0.3955], ["Se", "4e", -0.0041, 0.6877, 0.7589], ["Se", "4e", 0.1528, 0.6939, 0.4787], ["Se", "4e", 0.2205, 0.0621, 0.1632], ["Se", "4e", 0.2263, 0.563, 0.148], ["Se", "4e", 0.3442, 0.0444, 0.8698], ["Se", "4e", 0.3471, 0.5434, 0.8885], ["Se", "4e", 0.4365, 0.1936, 0.5474], ["Se", "4e", 0.439, 0.7148, 0.2151]], "relaxed_in": "r²SCAN+D3", "starting_structure": "a measured one from the Crystallography Open Database", "before_relaxation": {"space_group": "P2_1/c", "cell": {"a": 6.243, "b": 23.633, "c": 12.356, "beta": 106.66}, "sites": [["Tl", "4e", 0.0498, 0.1782, 0.2779], ["Tl", "4e", 0.1452, 0.5642, 0.6038], ["Tl", "4e", 0.152, 0.0743, 0.6166], ["Tl", "4e", 0.3366, 0.1716, 0.9951], ["As", "4e", 0.2152, 0.7027, 0.0051], ["As", "4e", 0.3765, 0.6894, 0.7474], ["As", "4e", 0.4101, 0.554, 0.3598], ["As", "4e", 0.4202, 0.0562, 0.3914], ["Se", "4e", 0.0105, 0.6903, 0.7627], ["Se", "4e", 0.1473, 0.6957, 0.4812], ["Se", "4e", 0.2256, 0.065, 0.1639], ["Se", "4e", 0.2292, 0.5674, 0.1479], ["Se", "4e", 0.3398, 0.0442, 0.8714], ["Se", "4e", 0.345, 0.5416, 0.885], ["Se", "4e", 0.4364, 0.1938, 0.5487], ["Se", "4e", 0.4432, 0.7148, 0.2196]]}}, "values": {"volume_Å3_per_atom": 27.66, "density_g_per_cm3": 6.56, "formation_energy_eV_per_atom": -0.285, "band_gap_eV": 1.2, "least_direct_gap_eV": 1.2, "magnetic_order": "none"}, "measured": ["Measured at an unlisted temperature: a = 6.243 Å, b = 23.633 Å, c = 12.356 Å and β = 106.66° (Wacker and Kutoglu, Zeitschrift für Kristallographie - New Crystal Structures, 2003; COD 8100311). The relaxed volume is 1.4% larger. In the measured cell, the relaxed fractional coordinates put every atom within 0.16 Å of its measured place."], "notes_on_the_results": {"notes": ["Relaxed TlAsSe₂: space group P2_1/c, 64 atoms in the primitive cell, 27.66 Å³ per atom, 6.56 g/cm³", "Neighbours: Tl1 and Tl3 have 7 Se at 3.08 to 3.54 Å. Tl2 and Tl4 have 7 Se at 3.13 to 3.73 Å, 1 As at 3.46 to 3.51 Å and 1 Tl at 3.75 Å [more As from 3.95 Å]. As1 has 3 Se (1 at 2.35, 1 at 2.47 and 1 at 2.56 Å) [AsSe₃ trigonal pyramid]. As2 and As3 have 3 Se at 2.36 to 2.49 Å and 1 Tl at 3.46 to 3.51 Å. As4 has 4 Se at 2.39 to 2.79 Å. Se1 has 1 As at 2.38 Å and 4 Tl (3 at 3.21 to 3.29 and 1 at 3.73 Å). Se2 and Se5 have 1 As at 2.35 to 2.36 Å and 4 Tl at 3.08 to 3.44 Å. Se3 has 2 As at 2.44 and 2.79 Å (87° apart) and 4 Tl (1 at 3.13, 2 at 3.42 and 1 at 3.51 Å). Se4, Se6, Se7 and Se8 have 2 As at 2.39 to 2.66 Å (92 to 99° apart) and 3 Tl at 3.22 to 3.60 Å.", "DFT ends in this structure both from the starting structure and from a learned potential's guess.", "Formation energy: −0.285 eV per atom, from hcp Tl (space group P6_3/mmc), grey As (space group R-3m) and trigonal Se (space group P3_121).", "Magnetism: no moments survive from a start with parallel spins.", "Band gap (r²SCAN+D3): 1.20 eV, direct, at a point near k = (0.5, 0.28, 0). Spin–orbit coupling, which is left out, may narrow this gap. In our tests on 202 insulators with thallium, pooled over methods from PBE and r²SCAN to hybrids and G₀W₀, it took 0.15 eV off the gap in the median, and up to 1.0. Here k is in the reciprocal axes of the conventional cell."]}, "run_times": {"this_calculation": ["The learned potential PET-MAD, first guess at the structure, which DFT may not use (64 atoms): 17 s on 4 vCPUs (Intel Xeon).", "r²SCAN+D3 single point, 2 runs (64 atoms, 8 k-points, spin-polarised): 60 to 62 s each on 16 vCPUs.", "r²SCAN+D3 relaxation, 4 runs (64 atoms): from 77 s (6 k-points, 8 steps) to 3.6 min (24 k-points, 7 steps) on 16 vCPUs, summing to 9.3 min.", "r²SCAN+D3 single point with band energies, 3 runs (64 atoms, 8 k-points): from 69 s (bands at 25 k-points) to 2.1 min (bands at 31 k-points) on 16 vCPUs, summing to 5.3 min.", "s-dftd3, D3 dispersion energies at several volumes (64 atoms): 1 s on 4 vCPUs (Intel Xeon).", "Together these used 4.5 vCPU-hours."]}}